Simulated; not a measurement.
{"what": "the F 1s, Ga 2p and O 1s XPS lines at a defect", "defect": "a vacancy of O", "passivant": "2 F", "place": "3.2 Å into the amorphous InGaZnO₄ from interface 1, amorphous InGaZnO₄ under amorphous SiO₂", "stack": "amorphous SiO₂ on amorphous InGaZnO₄ (model 2)", "series": ["XPS lines: 2 F at the O vacancy of amorphous InGaZnO₄ in a stack of amorphous SiO₂ on amorphous InGaZnO₄ (model 2), by its depth at interface 1, amorphous InGaZnO₄ under amorphous SiO₂"], "model": "The clean cell has 245 atoms and is 11.0 × 11.0 Å in the plane. It repeats 14 Å of amorphous InGaZnO₄ and 13 Å of amorphous SiO₂, with no vacuum. The periodic stack has 14 Å of amorphous InGaZnO₄ and 13 Å of amorphous SiO₂, with two abrupt interfaces and no hydrogen. Both glasses were melted and quenched together, with walls to keep their cations from mixing, on the learned potential NEP89, and then annealed on the learned potential PET-MAD, while a restraint kept the layers from polarising along the normal. This one was chosen from 8 that r²SCAN relaxed, by their energies, gaps, built-in fields and odd coordinations. r²SCAN aged it by keeping whichever of 280 local disturbances lowered it, and relaxed its atoms and its period at a fixed area. It is one model of many possible local structures.", "method": "XPS binding energies by ΔSCF in VASP 6.6.1, with plane waves to 420 eV and PAW potentials, in the screened hybrid HSE06, the meta-GGA r²SCAN and the GGA PBEsol, each self-consistent. A binding energy is the total energy with one core electron taken from one atom, less the ground state's, with the atoms held. The valence electrons relax about the hole. The hole is spherical and has no spin, and the other core electrons are frozen, so there are no multiplets, spin–orbit splittings, satellites or widths. The structures were relaxed beforehand in our DFT code's HSE06. The runs have the one k-point (¼, ¼, ¼). The electron leaves the cell, and the hole's periodic images are removed by this study's own solution of Komsa and Pasquarello's model, with the layers' calculated optical permittivities. That leaves a lone hole at its nearest interface, with the thick layer on each side going on for ever, and with any layer of under 8.5 Å between them as it is. No layer has free carriers. The defect has the lowest form that a search found near its site, from starts that were built by rule or proposed by learned potentials. It's named as it was built, and its bonds show what it became. Only a few of the added and near atoms have a hole. Most near ones were picked for a bond to an added atom or for the largest change of their potential in our DFT code, so they aren't typical. Each charge has the spin that a search for lower electronic states found in our DFT code, and keeps it with the hole. Of the charges that stayed at the defect, those given are up to three that HSE06 has lowest as the Fermi level crosses the upper half of the gap of amorphous InGaZnO₄, with the one at its top, and the neutral one of a bare O vacancy. None under −4 was tried, and those over +4 only for some impurities and added protons. The defect's own images are removed by that model too, with static permittivities, and its cell is lined up with the clean stack at the far atoms. The PAW files are F, Ga_d, In_d, O, Si_GW and Zn. VASP's warning from BRMIX comes once, as a charged cell's run starts from neutral atoms' densities, and is harmless there. Where mixing didn't settle, a run went on by direct minimisation, and any error from FEXCP is that first try's.", "known_errors": "Against measurements, this study's HSE06 values (r²SCAN's at metals) were off on average by 0.32 eV (28.4%) in 55 shifts of atoms at interfaces or defects (with the right sign in 50 of the 51 of 0.3 eV or more), 0.33 eV (12.1%) in 16 shifts between layers (with the right sign in 16 of the 16 of 0.3 eV or more) and 0.42 eV (42% of a typical shift of 1 eV) in 38 lines counted from another element's or from a metal's Fermi level. Our marks are 25% with nine right signs in ten for each of the first two groups, and 0.5 eV for the third. By those, the first misses. Without GeO₂'s values, whose miss led us to change Ge's PAW file, the first group was 0.29 eV (26.6%) off, and the first misses. 49 more measured values have no calculated one. A measured peak's assignment to a bonding is itself often inferred, and some were measured on another shell, as Ga's and Ge's 3d. Of the shifts in the first two groups, Ga's 6 were 0.39 eV (55%) off, too small; O's 12 were 0.50 eV (32.1%) off. As a test of the frozen core, HSE06's shifts between gas molecules were set against all-electron ΔSCF in PySCF: F 1s was, on average over 9 shifts, 0.05 eV (3%) off, mostly too large; Ga 2p was, on average over 2 shifts, 0.08 eV (5%) too large; O 1s was, on average over 15 shifts, 0.02 eV (1%) off. In r²SCAN, a cell of twice the area moved six shifts in three clean stacks by up to 0.04 eV (4% of a shift of 1 eV), and a 4 × 4 mesh of k-points by up to 0.01. A shift between two layers includes this model's interface dipole. Its error can only be judged from the band offsets, which have the functional's own error too. In our DFT code's HSE06 its barrier for holes from amorphous InGaZnO₄ into amorphous SiO₂, as a mean over its interfaces, is 0.48 eV (30%) under one laboratory's measurement. Over this study's defects the size checks average 0.02, 0.03 and 0.07 eV at charges 0, ±1 and ±2 (about 9, 3 and 6% of the initial-state changes), though far-reaching forms have none. At ±3 and ±4, where few have one, the correction for the defect's images averages 0.4 eV (25%). No higher charge has one, so those are the least sure. ", "notes": ["With the defect in charge 0, 6 bonds beyond the defect's own atoms have formed or broken, so the changes include a rearrangement of the stack."], "conventions": "A shift is positive where the binding energy is higher, and counts from a layer's mean line in the clean stack: Ga 2p and O 1s from that of the amorphous InGaZnO₄. A mean line is that of the layer's regular inner atoms, with their mean initial state and the mean screening of up to three of them. A shift's initial-state part is that of the core's Kohn–Sham level in the ground state, and its final-state part is the rest, which comes from how the hole is screened. Each binding energy is calculated as a difference from the same line in a gas, and put on an absolute scale by the measured F 1s at 694.23 eV in HF (as given in Huang, J. Chem. Theory Comput., 20, 7990, 2024) and O 1s at 539.9 eV in H₂O (as given in Huang, J. Chem. Theory Comput., 20, 7990, 2024). A shift uses no measured value. The valence edge of amorphous InGaZnO₄ is its bulk's, at the layer's middle in the clean stack, in each functional's own bands, and a crystal's includes spin–orbit coupling. Its distance from this cell's last filled level is our DFT code's, with r²SCAN's for PBEsol. A measurement from the Fermi level is higher by that level's height over the edge. An IAO charge is an atom's charge in our DFT code's intrinsic atomic orbitals, in HSE06, without the hole. Atoms keep their numbers in the clean stack. A depth counts from the plane that divides two layers, which an interface's own atoms can lie on either side of. Interface 1 is amorphous InGaZnO₄ under amorphous SiO₂. Interface 2 is amorphous InGaZnO₄ over amorphous SiO₂. Added atoms follow the last. A change is an atom's binding energy with the defect, less its own in the clean stack. Places in Å count from the defect's centre, with z across the layers.", "mean_lines_of_the_clean_stack": [{"line": "Ga 2p", "layer": "amorphous InGaZnO₄", "inner_atoms": 17, "of_which_a_hole_counts_in_the_mean": 3, "shift_eV": "the zero", "Ga 2p binding energy from the valence edge of amorphous InGaZnO₄, less that of gaseous GaCl₃ from the vacuum, eV": {"HSE06": -11.16, "r²SCAN": -10.4, "PBEsol": -10.15}, "standard_deviation_of_their_initial_state_shifts_in_PBEsol_eV": 0.17, "slope_of_the_layer's_initial_state_shifts_along_z_in_PBEsol_eV_per_nm": -0.07, "part of the line that is screening by the other layers, in the continuum model, eV": 0.05}, {"line": "O 1s", "layer": "amorphous InGaZnO₄", "inner_atoms": 46, "of_which_a_hole_counts_in_the_mean": 3, "shift_eV": "the zero", "O 1s binding energy from the valence edge of amorphous InGaZnO₄, eV": {"HSE06": 527.93, "r²SCAN": 528.75, "PBEsol": 529.07}, "standard_deviation_of_their_initial_state_shifts_in_PBEsol_eV": 0.33, "slope_of_the_layer's_initial_state_shifts_along_z_in_PBEsol_eV_per_nm": -0.07, "part of the line that is screening by the other layers, in the continuum model, eV": 0.04}, {"line": "O 1s", "layer": "amorphous SiO₂", "inner_atoms": 34, "of_which_a_hole_counts_in_the_mean": 3, "shift_eV": {"HSE06": 1.82, "r²SCAN": 1.83, "PBEsol": 1.73}, "O 1s binding energy from the valence edge of amorphous InGaZnO₄, eV": {"HSE06": 529.75, "r²SCAN": 530.58, "PBEsol": 530.8}, "standard_deviation_of_their_initial_state_shifts_in_PBEsol_eV": 0.21, "slope_of_the_layer's_initial_state_shifts_along_z_in_PBEsol_eV_per_nm": -0.48, "part of the line that is screening by the other layers, in the continuum model, eV": -0.09}], "the_same_atoms_in_the_clean_stack": [{"atom": "Ga20", "place": "3.5 Å into the amorphous InGaZnO₄ from interface 1", "bonds_angstrom": {"O111": 1.815, "O221": 1.829, "O75": 1.829, "O131": 1.867}, "iao_charge": 1.05, "Ga 2p shift, eV": {"HSE06": -0.17, "r²SCAN": -0.15, "PBEsol": -0.14}, "parts_of_PBEsol's_shift_eV": {"initial_state": -0.16, "final_state": 0.02}}, {"atom": "O86", "place": "3.9 Å into the amorphous InGaZnO₄ from interface 1", "bonds_angstrom": {"Ga5": 1.937, "Ga12": 1.99, "Zn59": 2.105, "Zn56": 2.112}, "iao_charge": -0.96, "O 1s shift, eV": {"HSE06": 0.72, "r²SCAN": 0.69, "PBEsol": 0.66}, "parts_of_PBEsol's_shift_eV": {"initial_state": 0.76, "final_state": -0.1}}], "with_the_defect": [{"charge": "0", "net_spin_moment_mu_B": 0, "Fermi levels at which our DFT code's HSE06 has it lowest of the charges that stayed at the defect, in eV over the valence edge of amorphous InGaZnO₄ where that layer comes nearest, in a gap of 2.62 eV": [0.0, 2.62], "place": "2.9 Å into the amorphous InGaZnO₄ from interface 1", "new_bonds_angstrom": {"Ga6–F246": 1.92, "Ga20–F247": 1.86, "In36–F246": 2.24, "Zn44–O120": 2.06, "Zn59–O77": 2.08, "Zn59–F247": 2.06}, "broken_bonds_angstrom": {"In24–O77": 3.32, "In36–O120": 4.19, "Zn44–O234": 2.47, "Zn59–O86": 2.87}, "atoms_with_a_hole": [{"atom": "F246", "which": "added", "place": "1.6 Å into the amorphous InGaZnO₄ from interface 1", "bonds_angstrom": {"Ga6": 1.918, "In36": 2.237}, "bond_angles_degrees": [125], "iao_charge": -0.54, "F 1s binding energy from the valence edge of amorphous InGaZnO₄, eV": {"HSE06": 682.72, "r²SCAN": 683.57, "PBEsol": 683.67}}, {"atom": "F247", "which": "added", "place": "3.9 Å into the amorphous InGaZnO₄ from interface 1", "bonds_angstrom": {"Ga20": 1.864, "Zn59": 2.063}, "bond_angles_degrees": [126], "iao_charge": -0.59, "F 1s binding energy from the valence edge of amorphous InGaZnO₄, eV": {"HSE06": 682.6, "r²SCAN": 683.45, "PBEsol": 683.53}}, {"atom": "Ga20", "which": "bonded to the added F", "place": "3.6 Å into the amorphous InGaZnO₄ from interface 1", "bonds_angstrom": {"O111": 1.802, "O221": 1.829, "O75": 1.831, "F247": 1.864}, "iao_charge": 1.12, "Ga 2p shift, eV": {"HSE06": 0.31, "r²SCAN": 0.3, "PBEsol": 0.25}, "parts_of_PBEsol's_shift_eV": {"initial_state": 0.11, "final_state": 0.14}, "change_eV": {"HSE06": 0.48, "r²SCAN": 0.45, "PBEsol": 0.39}, "parts_of_PBEsol's_change_eV": {"initial_state": 0.26, "final_state": 0.13}}, {"atom": "O86", "which": "3.1 Å from the defect's centre", "place": "3.4 Å into the amorphous InGaZnO₄ from interface 1", "bonds_angstrom": {"Ga5": 1.857, "Zn56": 1.932, "Ga12": 1.962}, "bond_angles_degrees": [102, 127, 132], "iao_charge": -0.95, "O 1s shift, eV": {"HSE06": 0.0, "r²SCAN": 0.0, "PBEsol": 0.01}, "parts_of_PBEsol's_shift_eV": {"initial_state": -0.14, "final_state": 0.15}, "change_eV": {"HSE06": -0.72, "r²SCAN": -0.68, "PBEsol": -0.65}, "parts_of_PBEsol's_change_eV": {"initial_state": -0.9, "final_state": 0.25}}], "near_atoms_angstrom": {"F247": [-0.28, 0.0, -1.04], "F246": [0.3, -0.11, 1.28], "Ga20": [-0.41, -1.84, -0.74], "Zn56": [-1.75, 1.02, 0.88], "Ga6": [2.17, 0.09, 0.9], "O126": [2.5, -1.19, -0.28], "O221": [-0.22, -2.73, 0.85], "O113": [1.93, 1.94, 1.17], "Zn59": [-1.05, 1.02, -2.66], "O86": [-2.96, 0.59, -0.56], "In36": [-0.58, -1.7, 2.59], "O233": [-2.05, -0.22, 2.51], "O111": [0.57, -2.38, -2.15], "O75": [-2.19, -2.25, -0.94], "O77": [-1.55, 2.59, -1.4], "Zn48": [2.22, -1.2, -2.27], "O76": [-1.3, 2.73, 1.54], "O89": [1.82, 0.39, -3.3], "O134": [0.91, -0.85, 3.69], "O71": [-1.18, -0.62, -3.8], "O120": [3.28, -0.08, 2.34]}, "PBEsol's initial-state changes of the near atoms' lines, with no hole, eV": {"Ga20 2p": 0.26, "Zn56 2p": 0.11, "Ga6 2p": 0.34, "O126 1s": 0.32, "O221 1s": 0.12, "O113 1s": 0.01, "Zn59 2p": -0.62, "O86 1s": -0.9, "In36 3d": 0.39, "O233 1s": 0.17, "O111 1s": 0.07, "O75 1s": 0.0, "O77 1s": -0.06, "Zn48 2p": 0.07, "O76 1s": 0.26, "O89 1s": -0.01, "O134 1s": 0.18, "O71 1s": -0.12, "O120 1s": -0.16}}], "agreement_of_the_functionals_on_the_changes": {"margin": 0.1, "all methods": {"on_each_atom's_sign": {"agree": 2, "disagree": 0}, "on_each_pair's_order": {"agree": 1, "disagree": 0}}, "r²SCAN against HSE06": {"on_each_atom's_sign": {"agree": 2, "disagree": 0}, "on_each_pair's_order": {"agree": 1, "disagree": 0}, "mean_difference": 0.005, "mean_absolute_difference_as_percent_of_the_mean_size": 5.8, "mean_absolute_difference_in_changes_between_atoms_as_percent_of_their_mean_size": 5.8}, "PBEsol against HSE06": {"on_each_atom's_sign": {"agree": 2, "disagree": 0}, "on_each_pair's_order": {"agree": 1, "disagree": 0}, "mean_difference": -0.01, "mean_absolute_difference_as_percent_of_the_mean_size": 13.3, "mean_absolute_difference_in_changes_between_atoms_as_percent_of_their_mean_size": 13.3}}, "median minutes for one hole on 32 CPUs, with each functional starting from the last one's orbitals": {"PBEsol": 6.8, "r²SCAN": 6.7, "HSE06": 66.6}, "run_times": ["single points of the ground state in VASP, in PBEsol, then r²SCAN, then HSE06, 2 runs (245 to 246 atoms): 4,567 to 5,791 s each on 32 vCPUs (AMD EPYC).", "single points with a core hole in VASP, in PBEsol, then r²SCAN, then HSE06, 15 runs (245 to 246 atoms): 3,062 to 5,646 s each on 32 vCPUs (AMD EPYC, Intel Xeon)."]}